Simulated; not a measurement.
{"step": "CH3OH* + Cl* → CH3O* + HCl*", "face": "Mo(111)", "about": "Part of a network of reactions for the thermal atomic layer deposition of Mo on itself. The slab was cut from the crystal at rev-vdW-DF2's lattice (a = 3.149 Å), and is 9.7 Å thick, with its lowest 50% of atoms held. In rev-vdW-DF2 its surface energy is 8% above that of the lowest face that was tried, (110). In rev-vdW-DF2's tests of this slab with Cl, CO and an adatom, a finer k-mesh than the energies' moved an energy of adsorption by up to 0.03 eV (1.5%), a wider cell (where the site was the same) by 0.010 eV (0.6%), and more held layers by 0.06 eV (3.7%), where the percentages are of those energies' mean size.", "method": "Plane-wave PAW DFT in our DFT code. rev-vdW-DF2 made the structures and vibrations, from starts that learned potentials proposed, and r²SCAN+rVV10, optB88-vdW and RPBE are single points on those structures. optB88-vdW is close kin to rev-vdW-DF2, so their agreement shows little, and RPBE has no dispersion, so it binds large fragments too weakly. A star marks what is adsorbed. Each fragment is alone in its cell on a clean face, where a film that grows is crowded and rough. Energies are electronic, with no zero-point energy unless they say so. The slab is Mo84, with its lowest 42 atoms held, in a cell of 1.20 nm² by 27.5 Å, with a dipole correction. Its k-mesh is 2×2 shifted for structures and 3×3 shifted for energies, which are extrapolated from a Gaussian smearing of 0.2 eV. Each energy had a search for lower electronic states. rev-vdW-DF2's also tested for a magnet, and the other methods have spin only where it found one. Wavenumbers are with the slab held still, so by the reduced mass the stretch of a bond to one of its atoms is too low, by up to about half where that atom is much the lighter. Reactants and products are each at their lowest found, and apart, from runs that aren't among those timed here. Atoms count as bonded within 1.22 times the sum of their covalent radii plus 0.1 Å, and hollows of different stacking aren't told apart.", "search": "The learned potential PET-MAD began 36 scans and 80 guesses with the bonds half made, and refined the lowest. DFT tried 1 of the lowest paths, and a lower one may exist. Moves between sites and conformers are taken to be faster than the step. One calculator jumped between all these structures, which is the likely cause of any warning on its trajectory's energy.", "known_errors": ["Against 15 barriers of small molecules on Ru, Rh, Ir and NiAl, derived from measurements (three are those of functionals that match molecular beams, one of them RPBE), the mean absolute error was 0.41 eV (46% of the mean size) in rev-vdW-DF2, 0.50 (55%) in r²SCAN+rVV10, 0.35 (39%) in optB88-vdW and 0.16 (18%) in RPBE. On average rev-vdW-DF2 put the 7 from the gas 0.56 eV (77%) too low, the 5 splittings on the surface 0.29 eV (31%) too low and the 3 recombinations 0.28 eV (22%) too high. In rev-vdW-DF2, 29 differences between them of over 0.2 eV (0.87 on average) were 58% off, and 86% had the right sign. So rev-vdW-DF2 missed our pass mark (0.2 eV and 25%, with differences under 50% off and 85% right in sign). RPBE met it. Trends between faces are barely tested. No measured case had a halogen, a precursor or a large ligand, or was on Mo or a silicide.", "A random 162 steps were searched again on PET-MAD alone, about three times as hard and from another seed. In rev-vdW-DF2 its top was over 0.1 eV lower (about 14% of a typical barrier) in 24, and that much higher in 11. Only 10 of the lower ones were converged saddles that lead to the products, and those were at most 0.5 eV lower.", "As a test of the program alone, VASP made r²SCAN+rVV10 single points on the same structures for 1099 steps of smaller fragments without spin. Its barriers differed from our DFT code's by a mean 0.004 eV (0.6% of their mean size), and by at most 0.03."], "outcome": "In DFT a rough band between a minimum of the reactants and one of the products showed no saddle above both, so the top is the highest minimum on it.", "top_above_the_reactants_eV": {"rev-vdW-DF2": 1.33, "r²SCAN+rVV10": 1.53, "optB88-vdW": 1.29, "RPBE": 1.18, "range": "0.35 eV, 26% of their mean size (0.24 eV without RPBE)"}, "rates": {"about": "By transition-state theory, at kT/h over the highest in free energy of the top and the two sides, with no tunnelling, diffusion or count of equivalent paths. Where two fragments meet, a constant is per site, and is to be multiplied by both coverages. The adsorbate's atoms vibrate harmonically on a rigid slab, with imaginary modes and those under 50 cm⁻¹ raised to that, which understates the entropy of what is loosely bound.", "°C": [200, 300, 400], "forward": {"rev-vdW-DF2_zero_point_change_to_the_top_eV": -0.12, "rev-vdW-DF2_prefactor_over_the_top_at_300_°C_per_s": "1.3e+14", "log10_rate_constant_per_s": {"rev-vdW-DF2": [1.1, 3.5, 5.2], "r²SCAN+rVV10": [-1.1, 1.7, 3.6], "optB88-vdW": [1.5, 3.8, 5.5], "RPBE": [2.7, 4.8, 6.3], "range": [3.8, 3.1, 2.7], "range_without_RPBE": [2.6, 2.1, 1.9]}}}, "in_rev-vdW-DF2": {"apart": {"CH3OH*": "O to 1 Mo", "Cl*": "Cl to 3 Mo", "CH3O*": "O to 2 Mo"}, "along_the_path": {"before": {"eV_against_the_top_on_the_structures_mesh": -1.46, "parting_O5–H6_Å": 0.99, "forming_H6–Cl7_Å": 2.1, "bonded": "O to 1 Mo; Cl to 3 Mo"}, "top": {"eV_against_the_top_on_the_structures_mesh": 0.0, "parting_O5–H6_Å": 4.71, "forming_H6–Cl7_Å": 1.3, "bonded": "O to 1 Mo; Cl to 1 Mo"}, "after": {"eV_against_the_top_on_the_structures_mesh": 0.0, "parting_O5–H6_Å": 4.71, "forming_H6–Cl7_Å": 1.3, "bonded": "O to 1 Mo; Cl to 1 Mo"}}, "at_the_top": {"bonds_to_the_slab_Å": {"O5–Mo(s)": [1.88], "Cl7–Mo(s)": [2.7]}, "own_bonds_Å": {"C1–H2": 1.1, "C1–H3": 1.1, "C1–H4": 1.1, "C1–O5": 1.41, "H6–Cl7": 1.3}, "bader_charge_e": -0.56, "bader_charges_e": {"C1": 0.54, "H2": 0.0, "H3": 0.0, "H4": 0.01, "O5": -1.09, "H6": 0.28, "Cl7": -0.3}, "work_function_eV": {"clean": 4.27, "with_it": 3.73}, "d_band_centre_of_the_bonded_atoms_when_clean_eV": -0.09, "largest_move_of_a_slab_atom_Å": 0.17, "wavenumbers_cm-1": "22 37 41 61 78 102 118 174 183 377 452 1080 1117 1125 1410 1424 1426 2671 2880 2938 2964", "structure_Å": "C1 0.00 0.00 3.05; H2 -0.30 1.06 2.98; H3 1.10 -0.05 2.98; H4 -0.32 -0.41 4.02; O5 -0.59 -0.74 2.01; H6 2.15 -4.36 3.26; Cl7 1.84 -3.29 2.57; Mo(s) -0.83 -1.01 0.17; Mo(s) 2.52 -3.95 0.04"}}, "notes": ["HCl* has no energy, as it relaxed to Cl* + H*."], "doubts": ["Some of these results are doubtful; see the notes after them."], "notes_on_the_results": {"doubts": ["No minimum was found for HCl on this face, so the barrier leaves out the products. With HCl as a gas they lie 1.58 eV above the reactants in rev-vdW-DF2, and 0.24 eV above this top, so freeing it takes at least that much more.", "The minimum just before the top, with the reactants side by side, lies 0.14 eV below them apart, so the barrier from there is that much higher."]}, "run_times": ["a search for a fragment's poses with the learned potential PET-MAD (90 atoms): 137 s on 16 vCPUs (AMD EPYC).", "a search for a step's saddles with the learned potential PET-MAD (91 atoms): 3,616 s on 16 vCPUs (Intel Xeon).", "rev-vdW-DF2 search for a saddle and its ends in our DFT code, with the learned potential PET-MAD choosing the steps (91 atoms): 2,601 s on 16 vCPUs (Intel Xeon).", "rev-vdW-DF2 relaxation of a slab in our DFT code (84 atoms): 71 s on 16 vCPUs (Intel Xeon).", "rev-vdW-DF2 single point on a slab in our DFT code, with a search for lower electronic states, 3 runs (84 to 91 atoms): 73 to 1,635 s each on 16 vCPUs (AMD EPYC, Intel Xeon).", "r²SCAN+rVV10 single point on a slab in our DFT code, with a search for lower electronic states, 2 runs (84 to 91 atoms): 220 to 1,129 s each on 16 vCPUs (AMD EPYC, Intel Xeon).", "optB88-vdW single point on a slab in our DFT code, with a search for lower electronic states, 2 runs (84 to 91 atoms): 70 to 150 s each on 16 vCPUs (AMD EPYC, Intel Xeon).", "RPBE single point on a slab in our DFT code, with a search for lower electronic states, 2 runs (84 to 91 atoms): 80 to 226 s each on 16 vCPUs (AMD EPYC, Intel Xeon).", "rev-vdW-DF2 force constants of an adsorbate by finite differences in our DFT code, 2 runs (91 atoms): 650 to 946 s each on 16 vCPUs (AMD EPYC, Intel Xeon)."]}